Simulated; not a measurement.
{"formula": "Nb14VSn", "space_group": "P4/mmm", "property": "relaxed structure and formation energy", "method": {"name": "r²SCAN", "program": "dft", "known_error": "On magnetic metals in our tests, it missed measured formation enthalpies by 0.08 eV per atom and volumes by 2% on average. Its competing phases and elements may have used any of our builds. Put on one zero, their energies agreed within 0.13 meV per atom in nine of ten, but about one magnetic run in fifty ended in another state."}, "notes": ["A learned potential took the relaxation's first steps, and DFT finished it. No distortion of lower symmetry was looked for, except any that an order of spins or orbitals brings, so the crystal may be unstable against one.", "The values with spin–orbit coupling rest on a further run, with no atom moved and the spins started along c. All the others leave it out.", "The hull is built from a list of measured and predicted phases of these elements, in the same method. Most of those were relaxed by a learned potential and then loosely by DFT, which in a few left the potential's cell as it was.", "In our tests the cohesive energies of 22 transition metals missed by 0.4 eV per atom on average, and a compound carries its elements' errors in proportion.", "The states at the Fermi level are averaged over about 0.1 eV.", "A label such as Nb1 counts that element's sites, in the structure's order.", "The formation energy is relative to bcc Nb, bcc V and grey Sn.", "Our list of phases has no other structure of this formula, so none was compared.", "r²SCAN puts grey tin, the reference for Sn, about 0.1 eV per atom too far below white tin, the metal (against the real difference in Mehl et al., arXiv:2010.07168). So a metal's formation energy can be about 0.1 eV too high for each Sn atom, as our fit to measured intermetallics also finds, with a wide scatter. That changes its energy above the hull only where elemental Sn is a competing phase.", "r²SCAN can give a metal moments that are too large, or that the real one lacks, and can choose the wrong order."], "caution": "Some of these results are doubtful; see the notes after them.", "values": {"formation_energy_eV_per_atom": -0.024, "energy_above_hull_meV_per_atom": 40, "cohesive_energy_eV_per_atom": 6.15, "band_gap_eV": 0.0, "states_at_fermi_level_per_eV_per_atom": 1.12, "unenhanced_sommerfeld_coefficient_mJ_per_K2_per_mol_of_atoms": 2.64, "density_g_per_cm3": 8.46, "volume_Å3_per_atom": 18.04, "magnetic_order": "antiferromagnetic", "kind_of_order_is_decided_in_this_method": false, "net_moment_μB_per_formula_unit": 0.0, "formation_energy_with_spin_orbit_eV_per_atom": -0.025, "band_gap_with_spin_orbit_eV": 0.0, "states_at_fermi_level_with_spin_orbit_per_eV_per_atom": 1.12, "dimensions_of_bonding": 3, "is_polar": false, "nearest_neighbours_Å": {"Nb–Nb": 2.79, "Nb–V": 2.82, "Nb–Sn": 2.93}, "neighbours": {"Nb1": "12 Nb (8 at 2.79 and 4 at 3.31 Å) and 2 V at 3.29 Å", "Nb2": "12 Nb (8 at 2.90 and 4 at 3.31 Å) and 2 Sn at 3.29 Å", "Nb3": "10 Nb (8 at 2.88 and 2 at 3.29 Å), 2 V at 3.31 Å and 2 Sn at 3.31 Å", "Nb4": "14 Nb (8 at 2.85, 2 at 3.29 and 4 at 3.31 Å)", "Nb5": "12 Nb at 2.79 to 3.41 Å, 1 V at 2.82 Å and 1 Sn at 2.93 Å", "V": "14 Nb (8 at 2.82, 2 at 3.29 and 4 at 3.31 Å)", "Sn": "14 Nb (8 at 2.93, 2 at 3.29 and 4 at 3.31 Å)"}, "lowest_mixture_of_other_formulas": [{"formula": "Nb", "share_of_atoms": 0.604}, {"formula": "Nb12VSn3", "space_group": "Pmmm", "share_of_atoms": 0.333, "formation_energy_eV_per_atom": -0.183, "structure_is_from": "Alexandria"}, {"formula": "NbV2", "space_group": "P6_3/mmc", "share_of_atoms": 0.062, "formation_energy_eV_per_atom": -0.063, "structure_is_by_analogy": true}], "energy_above_that_mixture_meV_per_atom": 40}, "structure": {"cell": {"a": 6.62, "c": 6.585}, "sites": [["Nb", "1a", 0, 0, 0], ["Nb", "1c", 0.5, 0.5, 0], ["Nb", "2e", 0, 0.5, 0.5], ["Nb", "2f", 0, 0.5, 0], ["Nb", "8r", 0.2427, 0.2427, 0.2458], ["V", "1b", 0, 0, 0.5], ["Sn", "1d", 0.5, 0.5, 0.5]], "relaxed_in": "r²SCAN", "before_relaxation": {"source": "a calculated one from the Alexandria database", "space_group": "P4/mmm", "cell": {"a": 6.638, "c": 6.622}, "sites": [["Nb", "1a", 0, 0, 0], ["Nb", "1c", 0.5, 0.5, 0], ["Nb", "2e", 0, 0.5, 0.5], ["Nb", "2f", 0, 0.5, 0], ["Nb", "8r", 0.2424, 0.2424, 0.2478], ["V", "1b", 0, 0, 0.5], ["Sn", "1d", 0.5, 0.5, 0.5]]}}, "notes_on_the_results": {"notes": ["The magnetic order is undecided, since the orders that were compared may have ended in different structures or states."]}, "run_times": {"relaxation_and_ground_state": ["The learned potential PET-OMat, first guess at the structure, which DFT may not use (16 atoms): 7 s on 4 vCPUs (AMD EPYC).", "r²SCAN single point, 6 runs (16 atoms): from 13 s (108 k-points, light settings) to 45 s (108 k-points, spin-polarised, light settings) on 4 vCPUs (Intel Xeon), summing to 2.8 min.", "r²SCAN single point, 8 runs (spin-polarised): from 17 s (32 atoms, 4×4×4 k-mesh, light settings) to 95 s (32 atoms, 7×7×7 k-mesh) on 16 vCPUs, summing to 6.3 min.", "r²SCAN relaxation, 5 runs (spin-polarised): from 22 s (16 atoms, 128 k-points, 4 steps) to 71 s (32 atoms, 75 k-points, 5 steps) on 16 vCPUs, summing to 3.1 min.", "r²SCAN single point with band energies (32 atoms, 7×7×7 k-mesh, bands at 59 k-points, spin-polarised): 3.7 min on 16 vCPUs (Intel Xeon).", "r²SCAN single point with density of states (32 atoms, 3×3×3 k-mesh, 6×6×6 k-mesh for the density of states, spin-polarised): 34 s on 16 vCPUs (AMD EPYC).", "r²SCAN+SOC single point with density of states (32 atoms, 3×3×3 k-mesh, 6×6×6 k-mesh for the density of states): 9.2 min on 16 vCPUs (AMD EPYC).", "Together these used 6.3 vCPU-hours."]}}